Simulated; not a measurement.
{"formula": "MnIr4Ga3", "space_group": "I4/mmm", "property": "relaxed structure and formation energy", "method": {"name": "r²SCAN", "program": "our DFT code", "known_error": "On magnetic metals in our tests, it missed measured formation enthalpies by 0.08 eV per atom and volumes by 2% on average. Its competing phases and elements may have used any of our builds. Put on one zero, their energies agreed within 0.13 meV per atom in nine of ten, but about one magnetic run in fifty ended in another state."}, "notes": ["A learned potential took the relaxation's first steps, and DFT finished it. No distortion of lower symmetry was looked for, except any that an order of spins or orbitals brings, so the crystal may be unstable against one.", "The values with spin–orbit coupling rest on a further run, with no atom moved and the spins started along c. All the others leave it out. In our tests on six compounds, our DFT code and VASP differed by 0.01 eV per atom on average in the coupling's effect on the formation energy.", "The hull is built from a list of measured and predicted phases of these elements, in the same method. Most of those were relaxed by a learned potential and then loosely by DFT, which in a few left the potential's cell as it was.", "In our tests the cohesive energies of 22 transition metals missed by 0.4 eV per atom on average, and a compound carries its elements' errors in proportion.", "The states at the Fermi level are averaged over about 0.1 eV.", "A label such as Ga1 counts that element's sites, in the structure's order.", "The formation energy is relative to antiferromagnetic δ-Mn (lower in r²SCAN than its usual form), fcc Ir and α-Ga.", "r²SCAN can give a metal moments that are too large, or that the real one lacks, and can choose the wrong order."], "values": {"formation_energy_eV_per_atom": -0.489, "energy_above_hull_meV_per_atom": 0, "cohesive_energy_eV_per_atom": 5.52, "band_gap_eV": 0.0, "states_at_fermi_level_per_eV_per_atom": 0.18, "unenhanced_sommerfeld_coefficient_mJ_per_K2_per_mol_of_atoms": 0.43, "density_g_per_cm3": 15.48, "volume_Å3_per_atom": 13.85, "magnetic_order": "ferromagnetic", "kind_of_order_is_decided_in_this_method": true, "net_moment_μB_per_formula_unit": 4.55, "formation_energy_with_spin_orbit_eV_per_atom": -0.463, "band_gap_with_spin_orbit_eV": 0.0, "states_at_fermi_level_with_spin_orbit_per_eV_per_atom": 0.19, "dimensions_of_bonding": 3, "is_polar": false, "nearest_neighbours_Å": {"Ir–Ga": 2.59, "Mn–Ir": 2.64}, "neighbours": {"Mn": "8 Ir at 2.64 Å and 6 Ga (2 at 3.00 and 4 at 3.02 Å)", "Ir": "6 Ga (2 at 2.59, 2 at 2.62 and 2 at 2.64 Å), 2 Mn at 2.64 Å and 6 Ir (1 at 2.98, 4 at 3.02 and 1 at 3.09 Å)", "Ga1": "8 Ir at 2.64 Å, 4 Mn at 3.02 Å and 2 Ga at 3.06 Å", "Ga2": "8 Ir (4 at 2.59 and 4 at 2.62 Å), 1 Mn at 3.00 Å and 5 Ga (4 at 3.02 and 1 at 3.06 Å)"}, "lowest_mixture_of_other_formulas": [{"formula": "MnIr6Ga5", "space_group": "Immm", "share_of_atoms": 0.75, "formation_energy_eV_per_atom": -0.478, "structure_is_from": "Alexandria"}, {"formula": "Ir2MnGa", "space_group": "Fm-3m", "share_of_atoms": 0.25, "formation_energy_eV_per_atom": -0.503, "structure_is_from": "the Materials Project"}], "energy_above_that_mixture_meV_per_atom": -5}, "structure": {"cell": {"a": 4.275, "c": 12.13}, "sites": [["Mn", "2a", 0, 0, 0], ["Ir", "8g", 0, 0.5, 0.1273], ["Ga", "2b", 0, 0, 0.5], ["Ga", "4e", 0, 0, 0.2475]], "relaxed_in": "r²SCAN", "before_relaxation": {"source": "a guess, made by putting other elements into another crystal's structure, and relaxing or resizing it with learned potentials", "space_group": "I4/mmm", "cell": {"a": 4.28, "c": 12.131}, "sites": [["Mn", "2a", 0, 0, 0], ["Ir", "8g", 0, 0.5, 0.1272], ["Ga", "2b", 0, 0, 0.5], ["Ga", "4e", 0, 0, 0.2481]]}}, "notes_on_the_results": {"notes": ["Another structure of this formula, one from Alexandria in space group Pmmm, lies 9 meV per atom above the crystal.", "The relaxed crystal is itself among the listed phases, one built by analogy with a form of MnRu₄Ga₃.", "Its electrons could fill whole bands, but these overlap the next by at least 1.48 eV."]}, "run_times": {"relaxation_and_ground_state": ["The learned potential PET-OMat, first guess at the structure, which DFT may not use (8 atoms): 11 s on 4 vCPUs (AMD EPYC).", "Our DFT code, r²SCAN single point, 7 runs (spin-polarised): from 6 s (8 atoms, 256 k-points, light settings) to 28 s (16 atoms, 128 k-points, light settings) on 4 vCPUs, summing to 1.8 min.", "Our DFT code, r²SCAN single point, 4 runs (spin-polarised): from 13 s (16 atoms, 144 k-points, light settings) to 26 s (32 atoms, 196 k-points) on 16 vCPUs, summing to 83 s.", "Our DFT code, r²SCAN relaxation, 4 runs (spin-polarised): from 6 s (8 atoms, 400 k-points, 5 steps) to 55 s (32 atoms, 196 k-points, 4 steps) on 16 vCPUs, summing to 1.8 min.", "Our DFT code, r²SCAN single point with band energies (8 atoms, 784 k-points, bands at 184 k-points, spin-polarised): 19 s on 16 vCPUs (Intel Xeon).", "Our DFT code, r²SCAN single point with density of states (8 atoms, 243 k-points, 1,944-point k-mesh for the density of states, spin-polarised): 14 s on 16 vCPUs (Intel Xeon).", "Our DFT code, r²SCAN+SOC single point with density of states (8 atoms, 243 k-points, 1,944-point k-mesh for the density of states): 17 s on 16 vCPUs (AMD EPYC).", "Together these used 72 vCPU-minutes."]}}